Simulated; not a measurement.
{"formula": "Ca3(BH4)3(BO3)", "space_group": "Cmc2_1", "property": "infrared spectrum", "method": {"name": "r²SCAN, from the harmonic vibrations at Γ and the Born charges", "program": "dft", "known_error": "In our tests of r²SCAN on 200 measured infrared and Raman lines of 41 crystals, half of the frequencies were within 1.6% and nine in ten within 7%, soft ones worst, but no intensity was compared with a measurement."}, "notes": ["By symmetry, the optical modes are 30A2, seen in Raman spectra alone; and 35A1 + 29B1 + 35B2, seen in both Raman and infrared spectra.", "Only a few kinds of bond are examined in naming a mode's motion, so it may also stretch others.", "The lines are at their harmonic, transverse frequencies. Stability away from Γ wasn't calculated. Intensities are areas, averaged over directions and for a mole of the formula as it's written. A relative one has the largest as 100, and is null where symmetry forbids the line. Brackets give the direction of the field that is absorbed. Only the main shares of the kinetic energy are given.", "The remaining notes are on the crystal's structure and ground state.", "The gap in r²SCAN is typically 20 to 30% too narrow, by our tests."], "values": {"infrared_active_lines": 99, "strongest_line_cm-1": 1277, "its_intensity_km_per_mol": 1054, "total_intensity_km_per_mol": 9798, "highest_polar_longitudinal_frequency_cm-1": 2496, "lines": [{"frequency_cm-1": 70, "symmetry": "A2", "relative_intensity": null, "raman_active": true, "kinetic_energy": "Ca 64%, O 21%"}, {"frequency_cm-1": 71, "symmetry": "A1 (∥ c)", "relative_intensity": 0, "raman_active": true, "kinetic_energy": "Ca 65%, O 21%"}, {"frequency_cm-1": 95, "symmetry": "A1 (∥ c)", "relative_intensity": 0, "raman_active": true, "kinetic_energy": "Ca 88%"}, {"frequency_cm-1": 98, "symmetry": "B2 (∥ b)", "relative_intensity": 2, "raman_active": true, "kinetic_energy": "Ca 91%"}, {"frequency_cm-1": 117, "symmetry": "A2", "relative_intensity": null, "raman_active": true, "kinetic_energy": "Ca 74%"}, {"frequency_cm-1": 130, "symmetry": "B1 (∥ a)", "relative_intensity": 0, "raman_active": true, "kinetic_energy": "Ca 91%"}, {"frequency_cm-1": 132, "symmetry": "A2", "relative_intensity": null, "raman_active": true, "kinetic_energy": "Ca 85%"}, {"frequency_cm-1": 143, "symmetry": "A1 (∥ c)", "relative_intensity": 0, "raman_active": true, "kinetic_energy": "Ca 39%, B 32%, H 17%"}, {"frequency_cm-1": 151, "symmetry": "B2 (∥ b)", "relative_intensity": 0, "raman_active": true, "kinetic_energy": "Ca 62%, B 21%"}, {"frequency_cm-1": 153, "symmetry": "B1 (∥ a)", "relative_intensity": 11, "raman_active": true, "kinetic_energy": "Ca 62%, B 23%"}, {"frequency_cm-1": 154, "symmetry": "B2 (∥ b)", "relative_intensity": 15, "raman_active": true, "kinetic_energy": "Ca 69%, O 19%"}, {"frequency_cm-1": 163, "symmetry": "A1 (∥ c)", "relative_intensity": 4, "raman_active": true, "kinetic_energy": "Ca 37%, B 37%"}, {"frequency_cm-1": 166, "symmetry": "B2 (∥ b)", "relative_intensity": 17, "raman_active": true, "kinetic_energy": "B 57%, H 23%, Ca 17%", "motion": "shifts BH₄ groups"}, {"frequency_cm-1": 168, "symmetry": "A2", "relative_intensity": null, "raman_active": true, "kinetic_energy": "Ca 66%, O 15%"}, {"frequency_cm-1": 169, "symmetry": "B1 (∥ a)", "relative_intensity": 1, "raman_active": true, "kinetic_energy": "Ca 40%, B 30%, H 19%"}, {"frequency_cm-1": 176, "symmetry": "A1 (∥ c)", "relative_intensity": 0, "raman_active": true, "kinetic_energy": "B 56%, H 22%, Ca 17%", "motion": "shifts BH₄ groups"}, {"frequency_cm-1": 188, "symmetry": "A1 (∥ c)", "relative_intensity": 23, "raman_active": true, "kinetic_energy": "Ca 70%"}, {"frequency_cm-1": 191, "symmetry": "B1 (∥ a)", "relative_intensity": 19, "raman_active": true, "kinetic_energy": "Ca 73%"}, {"frequency_cm-1": 200, "symmetry": "B2 (∥ b)", "relative_intensity": 0, "raman_active": true, "kinetic_energy": "B 36%, O 26%, Ca 21%"}, {"frequency_cm-1": 202, "symmetry": "A2", "relative_intensity": null, "raman_active": true, "kinetic_energy": "B 53%, H 28%, Ca 17%", "motion": "shifts BH₄ groups"}, {"frequency_cm-1": 208, "symmetry": "B1 (∥ a)", "relative_intensity": 2, "raman_active": true, "kinetic_energy": "O 44%, B 35%, H 17%"}, {"frequency_cm-1": 212, "symmetry": "B2 (∥ b)", "relative_intensity": 0, "raman_active": true, "kinetic_energy": "Ca 37%, B 29%, O 18%"}, {"frequency_cm-1": 212, "symmetry": "A2", "relative_intensity": null, "raman_active": true, "kinetic_energy": "B 45%, O 21%, H 19%", "motion": "shifts BH₄ groups"}, {"frequency_cm-1": 222, "symmetry": "A2", "relative_intensity": null, "raman_active": true, "kinetic_energy": "O 39%, H 28%, B 24%"}, {"frequency_cm-1": 224, "symmetry": "B1 (∥ a)", "relative_intensity": 5, "raman_active": true, "kinetic_energy": "O 41%, B 32%"}, {"frequency_cm-1": 232, "symmetry": "B2 (∥ b)", "relative_intensity": 0, "raman_active": true, "kinetic_energy": "B 58%, H 24%, Ca 16%", "motion": "shifts BH₄ groups"}, {"frequency_cm-1": 236, "symmetry": "A1 (∥ c)", "relative_intensity": 0, "raman_active": true, "kinetic_energy": "B 62%, H 21%", "motion": "shifts BH₄ groups"}, {"frequency_cm-1": 255, "symmetry": "A1 (∥ c)", "relative_intensity": 1, "raman_active": true, "kinetic_energy": "B 61%, H 22%", "motion": "shifts BH₄ groups"}, {"frequency_cm-1": 256, "symmetry": "A2", "relative_intensity": null, "raman_active": true, "kinetic_energy": "B 42%, H 32%, O 24%"}, {"frequency_cm-1": 256, "symmetry": "B2 (∥ b)", "relative_intensity": 3, "raman_active": true, "kinetic_energy": "B 44%, H 31%", "motion": "shifts BH₄ groups"}, {"frequency_cm-1": 263, "symmetry": "B1 (∥ a)", "relative_intensity": 15, "raman_active": true, "kinetic_energy": "B 49%, H 24%, O 17%", "motion": "shifts BH₄ groups"}, {"frequency_cm-1": 264, "symmetry": "A2", "relative_intensity": null, "raman_active": true, "kinetic_energy": "B 51%, H 21%, O 21%", "motion": "shifts BH₄ groups"}, {"frequency_cm-1": 269, "symmetry": "B1 (∥ a)", "relative_intensity": 0, "raman_active": true, "kinetic_energy": "B 37%, O 31%, H 26%"}, {"frequency_cm-1": 270, "symmetry": "B2 (∥ b)", "relative_intensity": 25, "raman_active": true, "kinetic_energy": "B 50%, H 24%, Ca 23%", "motion": "shifts BH₄ groups"}, {"frequency_cm-1": 278, "symmetry": "A1 (∥ c)", "relative_intensity": 22, "raman_active": true, "kinetic_energy": "B 60%, H 29%", "motion": "shifts BH₄ groups"}, {"frequency_cm-1": 286, "symmetry": "A1 (∥ c)", "relative_intensity": 6, "raman_active": true, "kinetic_energy": "O 45%, H 21%, Ca 19%"}, {"frequency_cm-1": 288, "symmetry": "A2", "relative_intensity": null, "raman_active": true, "kinetic_energy": "O 53%, Ca 27%"}, {"frequency_cm-1": 299, "symmetry": "A1 (∥ c)", "relative_intensity": 15, "raman_active": true, "kinetic_energy": "Ca 32%, H 30%, O 25%"}, {"frequency_cm-1": 299, "symmetry": "B2 (∥ b)", "relative_intensity": 15, "raman_active": true, "kinetic_energy": "O 43%, Ca 28%, B 17%"}, {"frequency_cm-1": 303, "symmetry": "B1 (∥ a)", "relative_intensity": 2, "raman_active": true, "kinetic_energy": "B 46%, O 28%, H 16%"}, {"frequency_cm-1": 309, "symmetry": "B2 (∥ b)", "relative_intensity": 0, "raman_active": true, "kinetic_energy": "H 47%, B 25%"}, {"frequency_cm-1": 317, "symmetry": "A1 (∥ c)", "relative_intensity": 0, "raman_active": true, "kinetic_energy": "H 40%, O 27%, Ca 26%"}, {"frequency_cm-1": 325, "symmetry": "A2", "relative_intensity": null, "raman_active": true, "kinetic_energy": "O 38%, B 21%, H 21%"}, {"frequency_cm-1": 333, "symmetry": "B1 (∥ a)", "relative_intensity": 37, "raman_active": true, "kinetic_energy": "O 43%, Ca 26%, H 23%"}, {"frequency_cm-1": 335, "symmetry": "B2 (∥ b)", "relative_intensity": 4, "raman_active": true, "kinetic_energy": "O 32%, Ca 29%, H 22%"}, {"frequency_cm-1": 336, "symmetry": "A1 (∥ c)", "relative_intensity": 15, "raman_active": true, "kinetic_energy": "O 54%, H 27%, Ca 16%"}, {"frequency_cm-1": 351, "symmetry": "A2", "relative_intensity": null, "raman_active": true, "kinetic_energy": "H 67%, O 18%", "motion": "turns BH₄ groups"}, {"frequency_cm-1": 351, "symmetry": "B1 (∥ a)", "relative_intensity": 2, "raman_active": true, "kinetic_energy": "H 75%, O 19%", "motion": "turns BH₄ groups"}, {"frequency_cm-1": 359, "symmetry": "B2 (∥ b)", "relative_intensity": 0, "raman_active": true, "kinetic_energy": "O 32%, H 27%, Ca 22%"}, {"frequency_cm-1": 368, "symmetry": "B2 (∥ b)", "relative_intensity": 3, "raman_active": true, "kinetic_energy": "H 75%, O 19%", "motion": "turns BH₄ groups"}, {"frequency_cm-1": 371, "symmetry": "A1 (∥ c)", "relative_intensity": 0, "raman_active": true, "kinetic_energy": "H 76%", "motion": "turns BH₄ groups"}, {"frequency_cm-1": 374, "symmetry": "B1 (∥ a)", "relative_intensity": 0, "raman_active": true, "kinetic_energy": "H 73%, B 16%", "motion": "turns BH₄ groups"}, {"frequency_cm-1": 386, "symmetry": "A2", "relative_intensity": null, "raman_active": true, "kinetic_energy": "H 81%", "motion": "turns BH₄ groups"}, {"frequency_cm-1": 412, "symmetry": "B1 (∥ a)", "relative_intensity": 0, "raman_active": true, "kinetic_energy": "H 88%", "motion": "turns BH₄ groups"}, {"frequency_cm-1": 414, "symmetry": "A2", "relative_intensity": null, "raman_active": true, "kinetic_energy": "H 84%", "motion": "turns BH₄ groups"}, {"frequency_cm-1": 418, "symmetry": "A1 (∥ c)", "relative_intensity": 2, "raman_active": true, "kinetic_energy": "H 89%", "motion": "turns BH₄ groups"}, {"frequency_cm-1": 420, "symmetry": "B2 (∥ b)", "relative_intensity": 1, "raman_active": true, "kinetic_energy": "H 86%", "motion": "turns BH₄ groups"}, {"frequency_cm-1": 463, "symmetry": "B1 (∥ a)", "relative_intensity": 0, "raman_active": true, "kinetic_energy": "H 98%", "motion": "turns BH₄ groups"}, {"frequency_cm-1": 463, "symmetry": "A2", "relative_intensity": null, "raman_active": true, "kinetic_energy": "H 96%", "motion": "turns BH₄ groups"}, {"frequency_cm-1": 489, "symmetry": "B1 (∥ a)", "relative_intensity": 0, "raman_active": true, "kinetic_energy": "H 96%", "motion": "turns BH₄ groups"}, {"frequency_cm-1": 489, "symmetry": "A2", "relative_intensity": null, "raman_active": true, "kinetic_energy": "H 98%", "motion": "turns BH₄ groups"}, {"frequency_cm-1": 499, "symmetry": "A1 (∥ c)", "relative_intensity": 2, "raman_active": true, "kinetic_energy": "H 96%", "motion": "turns BH₄ groups"}, {"frequency_cm-1": 500, "symmetry": "B2 (∥ b)", "relative_intensity": 0, "raman_active": true, "kinetic_energy": "H 96%", "motion": "turns BH₄ groups"}, {"frequency_cm-1": 608, "symmetry": "B2 (∥ b)", "relative_intensity": 0, "raman_active": true, "kinetic_energy": "O 92%", "motion": "bends BO₃ groups"}, {"frequency_cm-1": 612, "symmetry": "A1 (∥ c)", "relative_intensity": 1, "raman_active": true, "kinetic_energy": "O 91%", "motion": "bends BO₃ groups"}, {"frequency_cm-1": 613, "symmetry": "A2", "relative_intensity": null, "raman_active": true, "kinetic_energy": "O 91%", "motion": "bends BO₃ groups"}, {"frequency_cm-1": 614, "symmetry": "B1 (∥ a)", "relative_intensity": 3, "raman_active": true, "kinetic_energy": "O 91%", "motion": "bends BO₃ groups"}, {"frequency_cm-1": 767, "symmetry": "A1 (∥ c)", "relative_intensity": 9, "raman_active": true, "kinetic_energy": "B 79%, O 20%", "motion": "bends BO₃ groups"}, {"frequency_cm-1": 773, "symmetry": "B2 (∥ b)", "relative_intensity": 11, "raman_active": true, "kinetic_energy": "B 77%, O 22%", "motion": "bends BO₃ groups"}, {"frequency_cm-1": 930, "symmetry": "A1 (∥ c)", "relative_intensity": 0, "raman_active": true, "kinetic_energy": "O 99%", "motion": "stretches B–O symmetrically"}, {"frequency_cm-1": 932, "symmetry": "B2 (∥ b)", "relative_intensity": 0, "raman_active": true, "kinetic_energy": "O 99%", "motion": "stretches B–O symmetrically"}, {"frequency_cm-1": 1084, "symmetry": "A1 (∥ c)", "relative_intensity": 2, "raman_active": true, "kinetic_energy": "H 85%", "motion": "bends BH₄ groups"}, {"frequency_cm-1": 1084, "symmetry": "B2 (∥ b)", "relative_intensity": 2, "raman_active": true, "kinetic_energy": "H 86%", "motion": "bends BH₄ groups"}, {"frequency_cm-1": 1084, "symmetry": "A2", "relative_intensity": null, "raman_active": true, "kinetic_energy": "H 86%", "motion": "bends BH₄ groups"}, {"frequency_cm-1": 1084, "symmetry": "B1 (∥ a)", "relative_intensity": 0, "raman_active": true, "kinetic_energy": "H 86%", "motion": "bends BH₄ groups"}, {"frequency_cm-1": 1088, "symmetry": "A1 (∥ c)", "relative_intensity": 0, "raman_active": true, "kinetic_energy": "H 86%", "motion": "bends BH₄ groups"}, {"frequency_cm-1": 1088, "symmetry": "B2 (∥ b)", "relative_intensity": 0, "raman_active": true, "kinetic_energy": "H 86%", "motion": "bends BH₄ groups"}, {"frequency_cm-1": 1148, "symmetry": "B1 (∥ a)", "relative_intensity": 0, "raman_active": true, "kinetic_energy": "H 85%", "motion": "bends BH₄ groups"}, {"frequency_cm-1": 1148, "symmetry": "B2 (∥ b)", "relative_intensity": 0, "raman_active": true, "kinetic_energy": "H 85%, B 15%", "motion": "bends BH₄ groups"}, {"frequency_cm-1": 1153, "symmetry": "A2", "relative_intensity": null, "raman_active": true, "kinetic_energy": "H 85%", "motion": "bends BH₄ groups"}, {"frequency_cm-1": 1153, "symmetry": "A1 (∥ c)", "relative_intensity": 5, "raman_active": true, "kinetic_energy": "H 85%, B 15%", "motion": "bends BH₄ groups"}, {"frequency_cm-1": 1155, "symmetry": "A1 (∥ c)", "relative_intensity": 0, "raman_active": true, "kinetic_energy": "H 84%, B 15%", "motion": "bends BH₄ groups"}, {"frequency_cm-1": 1155, "symmetry": "A2", "relative_intensity": null, "raman_active": true, "kinetic_energy": "H 85%", "motion": "bends BH₄ groups"}, {"frequency_cm-1": 1161, "symmetry": "B1 (∥ a)", "relative_intensity": 23, "raman_active": true, "kinetic_energy": "H 85%, B 15%", "motion": "bends BH₄ groups"}, {"frequency_cm-1": 1162, "symmetry": "B2 (∥ b)", "relative_intensity": 22, "raman_active": true, "kinetic_energy": "H 85%", "motion": "bends BH₄ groups"}, {"frequency_cm-1": 1170, "symmetry": "A2", "relative_intensity": null, "raman_active": true, "kinetic_energy": "H 85%", "motion": "bends BH₄ groups"}, {"frequency_cm-1": 1172, "symmetry": "B1 (∥ a)", "relative_intensity": 10, "raman_active": true, "kinetic_energy": "H 85%", "motion": "bends BH₄ groups"}, {"frequency_cm-1": 1186, "symmetry": "A1 (∥ c)", "relative_intensity": 26, "raman_active": true, "kinetic_energy": "H 86%", "motion": "bends BH₄ groups"}, {"frequency_cm-1": 1196, "symmetry": "B2 (∥ b)", "relative_intensity": 0, "raman_active": true, "kinetic_energy": "H 87%", "motion": "bends BH₄ groups"}, {"frequency_cm-1": 1214, "symmetry": "B1 (∥ a)", "relative_intensity": 4, "raman_active": true, "kinetic_energy": "H 99%", "motion": "bends BH₄ groups"}, {"frequency_cm-1": 1214, "symmetry": "A2", "relative_intensity": null, "raman_active": true, "kinetic_energy": "H 99%", "motion": "bends BH₄ groups"}, {"frequency_cm-1": 1223, "symmetry": "A1 (∥ c)", "relative_intensity": 0, "raman_active": true, "kinetic_energy": "H 99%", "motion": "bends BH₄ groups"}, {"frequency_cm-1": 1223, "symmetry": "B2 (∥ b)", "relative_intensity": 1, "raman_active": true, "kinetic_energy": "H 99%", "motion": "bends BH₄ groups"}, {"frequency_cm-1": 1231, "symmetry": "B2 (∥ b)", "relative_intensity": 0, "raman_active": true, "kinetic_energy": "H 100%", "motion": "bends BH₄ groups"}, {"frequency_cm-1": 1232, "symmetry": "A1 (∥ c)", "relative_intensity": 0, "raman_active": true, "kinetic_energy": "H 100%", "motion": "bends BH₄ groups"}, {"frequency_cm-1": 1269, "symmetry": "A1 (∥ c)", "relative_intensity": 55, "raman_active": true, "kinetic_energy": "B 74%, O 25%", "motion": "stretches B–O antisymmetrically"}, {"frequency_cm-1": 1277, "symmetry": "B1 (∥ a)", "relative_intensity": 100, "raman_active": true, "kinetic_energy": "B 73%, O 25%", "motion": "stretches B–O antisymmetrically"}, {"frequency_cm-1": 1278, "symmetry": "A2", "relative_intensity": null, "raman_active": true, "kinetic_energy": "B 74%, O 26%", "motion": "stretches B–O antisymmetrically"}, {"frequency_cm-1": 1295, "symmetry": "B2 (∥ b)", "relative_intensity": 44, "raman_active": true, "kinetic_energy": "B 73%, O 26%", "motion": "stretches B–O antisymmetrically"}, {"frequency_cm-1": 1329, "symmetry": "A2", "relative_intensity": null, "raman_active": true, "kinetic_energy": "H 99%", "motion": "bends BH₄ groups"}, {"frequency_cm-1": 1331, "symmetry": "B1 (∥ a)", "relative_intensity": 0, "raman_active": true, "kinetic_energy": "H 99%", "motion": "bends BH₄ groups"}, {"frequency_cm-1": 1334, "symmetry": "B1 (∥ a)", "relative_intensity": 0, "raman_active": true, "kinetic_energy": "H 99%", "motion": "bends BH₄ groups"}, {"frequency_cm-1": 1336, "symmetry": "A2", "relative_intensity": null, "raman_active": true, "kinetic_energy": "H 99%", "motion": "bends BH₄ groups"}, {"frequency_cm-1": 1339, "symmetry": "A1 (∥ c)", "relative_intensity": 0, "raman_active": true, "kinetic_energy": "H 100%", "motion": "bends BH₄ groups"}, {"frequency_cm-1": 1339, "symmetry": "B2 (∥ b)", "relative_intensity": 0, "raman_active": true, "kinetic_energy": "H 100%", "motion": "bends BH₄ groups"}, {"frequency_cm-1": 2362, "symmetry": "A1 (∥ c)", "relative_intensity": 5, "raman_active": true, "kinetic_energy": "H 97%", "motion": "stretches B–H"}, {"frequency_cm-1": 2363, "symmetry": "B1 (∥ a)", "relative_intensity": 16, "raman_active": true, "kinetic_energy": "H 98%", "motion": "stretches B–H"}, {"frequency_cm-1": 2363, "symmetry": "A2", "relative_intensity": null, "raman_active": true, "kinetic_energy": "H 98%", "motion": "stretches B–H"}, {"frequency_cm-1": 2364, "symmetry": "B2 (∥ b)", "relative_intensity": 16, "raman_active": true, "kinetic_energy": "H 96%", "motion": "stretches B–H"}, {"frequency_cm-1": 2372, "symmetry": "B2 (∥ b)", "relative_intensity": 0, "raman_active": true, "kinetic_energy": "H 98%", "motion": "stretches B–H"}, {"frequency_cm-1": 2374, "symmetry": "A1 (∥ c)", "relative_intensity": 0, "raman_active": true, "kinetic_energy": "H 97%", "motion": "stretches B–H"}, {"frequency_cm-1": 2401, "symmetry": "A2", "relative_intensity": null, "raman_active": true, "kinetic_energy": "H 92%", "motion": "stretches B–H antisymmetrically"}, {"frequency_cm-1": 2402, "symmetry": "B1 (∥ a)", "relative_intensity": 19, "raman_active": true, "kinetic_energy": "H 92%", "motion": "stretches B–H antisymmetrically"}, {"frequency_cm-1": 2406, "symmetry": "A1 (∥ c)", "relative_intensity": 39, "raman_active": true, "kinetic_energy": "H 92%", "motion": "stretches B–H antisymmetrically"}, {"frequency_cm-1": 2412, "symmetry": "B2 (∥ b)", "relative_intensity": 11, "raman_active": true, "kinetic_energy": "H 92%", "motion": "stretches B–H antisymmetrically"}, {"frequency_cm-1": 2422, "symmetry": "A1 (∥ c)", "relative_intensity": 1, "raman_active": true, "kinetic_energy": "H 94%", "motion": "stretches B–H"}, {"frequency_cm-1": 2423, "symmetry": "B2 (∥ b)", "relative_intensity": 41, "raman_active": true, "kinetic_energy": "H 93%", "motion": "stretches B–H"}, {"frequency_cm-1": 2446, "symmetry": "B1 (∥ a)", "relative_intensity": 50, "raman_active": true, "kinetic_energy": "H 91%", "motion": "stretches B–H antisymmetrically"}, {"frequency_cm-1": 2447, "symmetry": "A2", "relative_intensity": null, "raman_active": true, "kinetic_energy": "H 91%", "motion": "stretches B–H antisymmetrically"}, {"frequency_cm-1": 2454, "symmetry": "A2", "relative_intensity": null, "raman_active": true, "kinetic_energy": "H 91%", "motion": "stretches B–H antisymmetrically"}, {"frequency_cm-1": 2455, "symmetry": "A1 (∥ c)", "relative_intensity": 55, "raman_active": true, "kinetic_energy": "H 90%", "motion": "stretches B–H antisymmetrically"}, {"frequency_cm-1": 2455, "symmetry": "B1 (∥ a)", "relative_intensity": 8, "raman_active": true, "kinetic_energy": "H 91%", "motion": "stretches B–H antisymmetrically"}, {"frequency_cm-1": 2457, "symmetry": "B2 (∥ b)", "relative_intensity": 28, "raman_active": true, "kinetic_energy": "H 92%", "motion": "stretches B–H antisymmetrically"}, {"frequency_cm-1": 2461, "symmetry": "A1 (∥ c)", "relative_intensity": 2, "raman_active": true, "kinetic_energy": "H 92%", "motion": "stretches B–H antisymmetrically"}, {"frequency_cm-1": 2471, "symmetry": "B2 (∥ b)", "relative_intensity": 0, "raman_active": true, "kinetic_energy": "H 90%", "motion": "stretches B–H antisymmetrically"}, {"frequency_cm-1": 2473, "symmetry": "A2", "relative_intensity": null, "raman_active": true, "kinetic_energy": "H 91%", "motion": "stretches B–H antisymmetrically"}, {"frequency_cm-1": 2475, "symmetry": "B1 (∥ a)", "relative_intensity": 22, "raman_active": true, "kinetic_energy": "H 91%", "motion": "stretches B–H antisymmetrically"}, {"frequency_cm-1": 2491, "symmetry": "A1 (∥ c)", "relative_intensity": 14, "raman_active": true, "kinetic_energy": "H 91%", "motion": "stretches B–H antisymmetrically"}, {"frequency_cm-1": 2495, "symmetry": "B2 (∥ b)", "relative_intensity": 5, "raman_active": true, "kinetic_energy": "H 91%", "motion": "stretches B–H antisymmetrically"}]}, "structure": {"cell": {"a": 8.937, "b": 7.999, "c": 11.748}, "sites": [["Ca", "4a", 0, 0.0793, 0], ["Ca", "8b", 0.2318, 0.2217, 0.2684], ["H", "4a", 0, 0.3508, 0.7928], ["H", "4a", 0, 0.4105, 0.3339], ["H", "8b", 0.1088, 0.4879, 0.1932], ["H", "8b", 0.1245, 0.2405, 0.4523], ["H", "8b", 0.1623, 0.3356, 0.979], ["H", "8b", 0.1799, 0.1238, 0.5945], ["H", "8b", 0.2442, 0.3575, 0.5643], ["B", "4a", 0, -0.001, 0.7758], ["B", "4a", 0, 0.4931, 0.754], ["B", "8b", 0.2235, 0.2213, 0.5216], ["O", "4a", 0, 0.1233, 0.1932], ["O", "8b", 0.1329, 0.0485, 0.8241]], "relaxed_in": "r²SCAN", "starting_structure": "a calculated one from the Materials Project"}, "ground_state": {"method": "r²SCAN", "program": "dft", "energy_above_hull_meV_per_atom": 0, "magnetic_order": "none"}, "notes_on_the_results": {"notes": ["The Born charges, as means over directions and each element's atoms, are 2.39 for Ca, −0.33 for H, 0.62 for B and −1.88 for O. A line's dipole needn't follow from the mean Born charges, since their principal values run from −0.65 to −0.11 for H, from 0.12 to 2.65 for B and from −2.46 to −1.48 for O."]}, "run_times": {"this_property": ["r²SCAN DFPT Γ-point phonons, permittivity and Born charges with their ground state (44 atoms, 32 k-points, further k-points of its own for the field's response): 98 s on 16 vCPUs (AMD EPYC)."]}}